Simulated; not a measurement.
{"material": "P-62m TaN(11-20) on Fm-3m TaC(100)", "family": "joints between two conductors", "design": {"substrate": "TaC", "film": "TaN", "fit": 1}, "method": "One abrupt interface between two stoichiometric slabs in vacuum, at 0 K, with the film strained to the substrate. Indices are on the axes of each space group's standard setting. Each crystal was relaxed beforehand in r²SCAN+rVV10 in VASP. The learned potential PET-MAD ranked its faces and endings, and with D3 chose the arrangement, and but for magnetic metals and some other magnets set the film's thinning and inner displacements and each slab's far face, which DFT holds as they are. r²SCAN+rVV10 in our DFT code (PAW, 480 eV, dipole correction) relaxed up to 6 Å on each side of the interface, and the same atoms of each slab alone, for up to three pairs of endings. The values are those of the pair with the highest work of separation less the cost of its two cuts, which is the potential's less what the bare slabs gain in DFT. That pair's bare film is then compared, by its shape, with a table, made once beforehand, of the substrates that this library's calculations relaxed for the same cut of its face. Here the most like of them lies clearly above the lowest in a cell that tiles this one, of those with no more paired anions. So the film is also started from that lowest slab, strained to fit, and relaxed and run in the same way as the search's. It ends 0.31 J/m² lower, so the work of separation, the film's bare levels and the contact potential are that film's.", "check_against_measurements": {"summary": "The works were compared with published values for 30 pairs. The 6 pairs of solid elements, whose values rest on estimated surface energies, were 0.27 J/m² off (root mean square), but the 24 of a metal on a carbide, nitride or boride, mostly measured as liquid drops and then raised by 28% (the median by which the solid metals' calculated surface energies exceed their liquids' measured surface tensions), were 1.3 J/m² too high on average, and their differences hardly beat predicting none (1.15 against 1.26 J/m²). The work functions of 41 faces, nearly all of elements, were 0.31 eV off, and 0.11 eV too low on average. Works between other compounds, and the distance, are unchecked. About a fifth of the library was added after this comparison: most of its magnets, ordered alloys and semimetals, every crystal of over 24 atoms, and those with Pr, Nd or a noble gas.", "properties": {"work of separation": {"bar": "missed, with an error in a change of 1.18 J/m², against a bar of 0.45 and 1.44 for predicting no change", "least_change_taken_as_resolved": "1.45 J/m²"}, "contact potential": {"bar": "missed, with an error in a change of 0.41 eV, against a bar of 0.30 and 0.82 for predicting no change", "least_change_taken_as_resolved": "0.45 eV"}}}, "warnings": ["Nothing tests how far the two crystals would react in time, or whether this interface could be grown. Other faces, endings or oxygen contents can give very different values."], "caution": "Some of these results are doubtful; see the notes after them.", "substrate": {"formula": "TaC", "space_group": "Fm-3m", "lattice_lengths_A": [4.455, 4.455, 4.455], "face": "(100)", "cells_in_the_ending": 1, "outer_planes_before_relaxing": "TaC, TaC at 2.2 Å", "on_the_relaxed_bare_face": "each element's outermost atom lies at a depth of 0.0 Å for C and 0.2 Å for Ta", "bare_work_function_eV": 3.59}, "film": {"formula": "TaN", "space_group": "P-62m", "lattice_lengths_A": [5.193, 5.193, 2.905], "face": "(11-20)", "cells_in_the_ending": 1, "outer_planes_before_relaxing": "N₂, N at 0.5 Å, Ta₃ at 1.0 Å, N₂ at 2.6 Å", "on_the_relaxed_bare_face": "each element's outermost atom lies at a depth of 0.0 Å for N and 0.6 Å for Ta", "note": "The lattice lengths are the unstrained crystal's, and the bare levels the strained film's.", "bare_work_function_eV": 5.14}, "fit": "3 cells of TaN(11-20) on 8 of TaC(100), with [1-100] along [001], in 79.4 Å² and 186 atoms; the film is strained by +2.2% and −0.9% in the plane and −0.1% along its normal", "values": {"work_of_separation_J_per_m2": null, "shortest_distance_across_A": 2.18, "contact_potential_eV": 1.55}, "standard_errors": {}, "definitions": {"work_of_separation_J_per_m2": "The energy to part the interface into two relaxed slabs, with the film still strained.", "shortest_distance_across_A": "The shortest distance between an atom of the substrate and one of the film.", "contact_potential_eV": "The film's work function less the substrate's, on the bare faces that join."}, "search": ["TaC ends, before relaxing and in one cell of its face, in TaC, TaC at 2.2 Å", "TaN ends, before relaxing and in one cell of its face, in N₂, N at 0.5 Å, Ta₃ at 1.0 Å, N₂ at 2.6 Å"], "other_endings": [], "bonding": "shortest distance across 2.18 Å (N–Ta, the film's atom first); contacts within 1.17 times their covalent radii and 0.7 Å of both atoms' shortest: N–Ta 10.1 per nm² at 2.18–2.55 Å, Ta–Ta 2.5 per nm² at 3.42 Å", "structure": {"cell_A": [[6.301, 6.301, 0.0], [-6.301, 6.301, 0.0], [0.0, 0.0, 38.4]], "symbols": "Ta C Ta C Ta C Ta C Ta C Ta C Ta C Ta C Ta C Ta C Ta C Ta C Ta C Ta C Ta C Ta C Ta C Ta C Ta C Ta C Ta C Ta C Ta C Ta C Ta C Ta C Ta C Ta C Ta C Ta C Ta C Ta C Ta C Ta C Ta C Ta C Ta C Ta C Ta C Ta C Ta C Ta C Ta C Ta C Ta C Ta C Ta C Ta C Ta Ta Ta N N N Ta Ta Ta N N N Ta Ta Ta N N N Ta Ta Ta N N N Ta Ta Ta N N N Ta Ta Ta N N N Ta Ta Ta N N N Ta Ta Ta N N N Ta Ta Ta N N N Ta Ta Ta N N N Ta Ta Ta N N N Ta Ta Ta N N N Ta Ta Ta N N N Ta Ta Ta N N N Ta Ta Ta N N N", "substrate_atoms": 96, "positions_from_the_learned_potential_A": [[-1.57, 4.73, 7.01], [-3.15, 6.3, 6.79], [-3.15, 3.15, 9.15], [-1.57, 4.73, 9.07], [-1.58, 4.73, 11.32], [-0.0, 3.15, 11.32], [3.15, 9.45, 13.55], [-1.57, 4.72, 13.52], [-1.57, 4.73, 15.73], [-3.15, 3.15, 15.87], [-3.06, 3.23, 18.29], [-1.57, 4.73, 17.97], [-1.57, 7.88, 7.01], [-3.15, 9.45, 6.79], [-3.15, 6.3, 9.15], [-1.57, 7.88, 9.07], [-1.58, 7.88, 11.32], [-0.0, 6.3, 11.32], [-3.15, 6.29, 13.57], [-1.57, 7.87, 13.52], [-1.52, 7.89, 15.72], [-3.15, 6.3, 15.77], [-3.17, 6.32, 17.82], [-1.58, 7.9, 17.94], [-4.72, 7.88, 7.01], [0.0, 3.15, 6.79], [-6.3, 6.3, 9.15], [-4.72, 7.88, 9.07], [1.58, 1.58, 11.32], [-3.15, 6.3, 11.32], [-0.0, 12.6, 13.55], [-4.72, 7.88, 13.52], [-4.72, 7.88, 15.72], [-6.3, 6.3, 15.78], [-0.02, 12.58, 18.01], [-4.72, 7.88, 17.97], [1.58, 4.73, 7.01], [0.0, 6.3, 6.79], [0.0, 3.15, 9.15], [1.58, 4.73, 9.07], [1.58, 4.73, 11.32], [3.15, 3.15, 11.32], [-0.01, 3.15, 13.57], [1.57, 4.73, 13.52], [1.6, 4.77, 15.72], [0.0, 3.15, 15.77], [0.02, 3.13, 17.82], [1.6, 4.72, 17.95], [1.58, 7.88, 7.01], [0.0, 9.45, 6.79], [0.0, 6.3, 9.15], [1.58, 7.88, 9.07], [1.58, 7.88, 11.32], [3.15, 6.3, 11.32], [0.01, 6.3, 13.54], [1.58, 7.88, 13.55], [1.57, 7.87, 15.82], [0.0, 6.3, 15.86], [-0.08, 6.22, 18.32], [1.58, 7.87, 18.05], [-4.72, 4.73, 7.01], [-6.3, 6.3, 6.79], [0.0, 9.45, 9.15], [-4.72, 4.73, 9.07], [1.58, 11.03, 11.32], [3.15, 9.45, 11.32], [0.01, 9.44, 13.57], [1.57, 11.02, 13.52], [1.56, 10.97, 15.72], [0.0, 9.44, 15.82], [0.07, 9.39, 18.05], [1.55, 11.03, 17.94], [-1.57, 11.03, 7.01], [3.15, 6.3, 6.79], [-3.15, 9.45, 9.15], [-1.57, 11.03, 9.07], [4.73, 4.73, 11.32], [-0.0, 9.45, 11.32], [-3.14, 9.46, 13.55], [-1.57, 11.03, 13.53], [-1.58, 11.02, 15.75], [-3.15, 9.45, 15.78], [-3.13, 9.47, 18.02], [-1.57, 11.02, 18.03], [-1.57, 1.58, 7.01], [-3.15, 3.15, 6.79], [3.15, 6.3, 9.15], [-1.57, 1.58, 9.07], [4.73, 7.88, 11.32], [6.3, 6.3, 11.32], [3.14, 6.31, 13.57], [4.72, 7.87, 13.52], [4.67, 7.85, 15.72], [3.15, 6.3, 15.83], [3.09, 6.36, 18.06], [4.73, 7.85, 17.94], [-0.49, 3.7, 31.61], [4.75, 6.85, 31.24], [2.67, 4.76, 31.21], [2.66, 6.86, 31.38], [-1.61, 2.59, 30.42], [0.62, 4.82, 30.41], [2.65, 6.84, 28.98], [1.59, 3.69, 28.82], [-0.5, 1.6, 28.82], [-0.5, 3.69, 28.26], [1.45, 5.64, 27.86], [3.85, 8.05, 27.87], [-0.51, 3.69, 26.27], [4.75, 6.84, 26.26], [2.64, 4.74, 26.26], [2.65, 6.84, 25.71], [-1.73, 2.45, 25.24], [0.72, 4.94, 25.24], [2.65, 6.84, 23.67], [1.58, 3.68, 23.66], [-0.49, 1.59, 23.66], [-0.51, 3.7, 23.1], [1.42, 5.6, 22.67], [3.89, 8.07, 22.66], [-0.51, 3.69, 21.08], [4.76, 6.86, 21.08], [2.62, 4.73, 21.08], [2.73, 6.74, 20.39], [-1.83, 2.56, 20.16], [0.61, 5.02, 20.17], [-4.69, 7.9, 31.61], [0.55, 11.05, 31.24], [-1.53, 8.97, 31.21], [-1.54, 11.06, 31.38], [-5.81, 6.79, 30.42], [-3.58, 9.02, 30.41], [-1.55, 11.04, 28.98], [-2.61, 7.89, 28.82], [-4.7, 5.8, 28.82], [-4.7, 7.89, 28.26], [-2.75, 9.84, 27.86], [-0.35, 12.25, 27.87], [-4.71, 7.89, 26.27], [0.55, 11.04, 26.26], [-1.56, 8.94, 26.26], [-1.55, 11.04, 25.71], [-5.93, 6.65, 25.24], [2.83, 2.84, 25.24], [-1.56, 11.04, 23.6], [-2.62, 7.89, 23.66], [-4.7, 5.8, 23.66], [-4.71, 7.89, 23.0], [3.46, 3.46, 22.68], [-0.28, 12.32, 22.68], [-4.71, 7.88, 20.93], [0.57, 11.05, 21.08], [-1.57, 8.92, 21.08], [-1.56, 11.04, 20.83], [-6.02, 6.58, 20.1], [-3.41, 9.19, 20.1], [-2.59, 5.8, 31.61], [2.65, 8.95, 31.24], [0.57, 6.86, 31.21], [0.56, 8.96, 31.38], [-3.71, 4.69, 30.42], [-1.48, 6.92, 30.41], [0.55, 8.94, 28.98], [-0.51, 5.79, 28.82], [-2.6, 3.7, 28.82], [-2.6, 5.79, 28.26], [-0.65, 7.74, 27.86], [1.75, 10.15, 27.87], [-2.61, 5.79, 26.27], [2.65, 8.94, 26.26], [0.54, 6.84, 26.26], [0.55, 8.94, 25.71], [-3.83, 4.55, 25.24], [-1.38, 7.04, 25.24], [0.54, 8.95, 23.67], [-0.5, 5.8, 23.68], [-2.61, 3.68, 23.68], [-2.6, 5.78, 23.1], [-0.7, 7.72, 22.67], [1.77, 10.18, 22.66], [-2.61, 5.79, 21.08], [2.64, 8.93, 21.12], [0.55, 6.85, 21.13], [0.45, 9.03, 20.4], [-3.74, 4.46, 20.16], [-1.28, 6.91, 20.17]], "relaxed_positions_A": [[-1.57, 4.73, 7.01], [-3.15, 6.3, 6.79], [-3.15, 3.15, 9.15], [-1.57, 4.73, 9.07], [-1.58, 4.73, 11.32], [0.0, 3.15, 11.32], [3.15, 9.45, 13.58], [-1.58, 4.73, 13.54], [-1.58, 4.72, 15.77], [-3.14, 3.16, 15.87], [-3.0, 3.3, 18.56], [-1.58, 4.73, 17.98], [-1.57, 7.88, 7.01], [-3.15, 9.45, 6.79], [-3.15, 6.3, 9.15], [-1.57, 7.88, 9.07], [-1.58, 7.88, 11.32], [0.0, 6.3, 11.32], [-3.16, 6.31, 13.62], [-1.57, 7.87, 13.55], [-1.51, 7.87, 15.81], [-3.15, 6.3, 15.81], [-3.2, 6.35, 17.89], [-1.57, 7.87, 18.01], [-4.72, 7.88, 7.01], [0.0, 3.15, 6.79], [-6.3, 6.3, 9.15], [-4.72, 7.88, 9.07], [1.58, 1.58, 11.32], [-3.15, 6.3, 11.32], [-0.01, 12.6, 13.64], [-4.73, 7.88, 13.55], [-4.72, 7.88, 15.79], [-6.3, 6.3, 15.84], [-0.02, 12.58, 18.06], [-4.73, 7.88, 18.04], [1.58, 4.73, 7.01], [0.0, 6.3, 6.79], [0.0, 3.15, 9.15], [1.58, 4.73, 9.07], [1.58, 4.73, 11.32], [3.15, 3.15, 11.32], [0.01, 3.14, 13.62], [1.57, 4.73, 13.55], [1.57, 4.79, 15.81], [0.0, 3.15, 15.81], [0.05, 3.1, 17.89], [1.57, 4.73, 18.01], [1.58, 7.88, 7.01], [0.0, 9.45, 6.79], [0.0, 6.3, 9.15], [1.58, 7.88, 9.07], [1.58, 7.88, 11.32], [3.15, 6.3, 11.32], [-0.0, 6.3, 13.58], [1.58, 7.88, 13.56], [1.58, 7.88, 15.84], [-0.01, 6.29, 15.87], [-0.15, 6.15, 18.56], [1.57, 7.88, 18.07], [-4.72, 4.73, 7.01], [-6.3, 6.3, 6.79], [0.0, 9.45, 9.15], [-4.72, 4.73, 9.07], [1.58, 11.03, 11.32], [3.15, 9.45, 11.32], [0.01, 9.45, 13.62], [1.58, 11.02, 13.55], [1.58, 10.96, 15.81], [-0.0, 9.45, 15.85], [0.07, 9.38, 18.06], [1.58, 11.02, 18.01], [-1.57, 11.03, 7.01], [3.15, 6.3, 6.79], [-3.15, 9.45, 9.15], [-1.57, 11.03, 9.07], [4.73, 4.73, 11.32], [0.0, 9.45, 11.32], [-3.15, 9.46, 13.64], [-1.58, 11.03, 13.57], [-1.58, 11.03, 15.84], [-3.15, 9.45, 15.84], [-3.13, 9.47, 18.06], [-1.58, 11.03, 18.07], [-1.57, 1.58, 7.01], [-3.15, 3.15, 6.79], [3.15, 6.3, 9.15], [-1.57, 1.58, 9.07], [4.73, 7.88, 11.32], [6.3, 6.3, 11.32], [3.14, 6.31, 13.62], [4.72, 7.88, 13.55], [4.66, 7.88, 15.81], [3.15, 6.3, 15.85], [3.08, 6.37, 18.06], [4.72, 7.88, 18.01], [-0.51, 3.68, 31.75], [4.73, 6.83, 31.38], [2.64, 4.75, 31.35], [2.64, 6.84, 31.52], [-1.63, 2.57, 30.56], [0.6, 4.8, 30.55], [2.63, 6.82, 29.12], [1.57, 3.67, 28.96], [-0.52, 1.58, 28.96], [-0.52, 3.68, 28.4], [1.42, 5.62, 28.0], [3.83, 8.03, 28.01], [-0.53, 3.67, 26.4], [4.72, 6.82, 26.4], [2.62, 4.72, 26.4], [2.62, 6.82, 25.85], [-1.76, 2.43, 25.38], [0.7, 4.92, 25.38], [2.64, 6.81, 23.83], [1.57, 3.67, 23.8], [-0.51, 1.57, 23.8], [-0.52, 3.67, 23.24], [1.41, 5.56, 22.82], [3.89, 8.03, 22.82], [-0.55, 3.7, 21.21], [4.73, 6.83, 21.2], [2.62, 4.72, 21.2], [2.71, 6.74, 20.55], [-1.91, 2.52, 20.32], [0.63, 5.06, 20.32], [-4.71, 7.88, 31.75], [0.53, 11.03, 31.38], [-1.56, 8.95, 31.35], [-1.56, 11.04, 31.52], [-5.83, 6.77, 30.56], [-3.6, 9.0, 30.55], [-1.57, 11.03, 29.12], [-2.63, 7.87, 28.96], [-4.72, 5.78, 28.96], [-4.72, 7.88, 28.4], [-2.78, 9.83, 28.0], [-0.37, 12.23, 28.01], [-4.73, 7.88, 26.4], [0.52, 11.02, 26.4], [-1.58, 8.92, 26.4], [-1.58, 11.02, 25.85], [-5.96, 6.63, 25.38], [2.8, 2.82, 25.38], [-1.58, 11.02, 23.79], [-2.64, 7.88, 23.8], [-4.73, 5.78, 23.8], [-4.73, 7.87, 23.15], [3.47, 3.47, 22.81], [-0.32, 12.28, 22.81], [-4.73, 7.87, 21.05], [0.53, 11.03, 21.2], [-1.59, 8.92, 21.2], [-1.58, 11.03, 20.84], [-6.04, 6.56, 20.2], [-3.41, 9.19, 20.2], [-2.61, 5.78, 31.75], [2.63, 8.93, 31.38], [0.54, 6.85, 31.35], [0.54, 8.94, 31.52], [-3.73, 4.67, 30.56], [-1.5, 6.9, 30.55], [0.53, 8.93, 29.12], [-0.53, 5.77, 28.96], [-2.62, 3.68, 28.96], [-2.62, 5.78, 28.4], [-0.68, 7.73, 28.0], [1.73, 10.13, 28.01], [-2.63, 5.78, 26.4], [2.62, 8.92, 26.4], [0.52, 6.82, 26.4], [0.52, 8.92, 25.85], [-3.86, 4.53, 25.38], [-1.4, 7.02, 25.38], [0.51, 8.94, 23.83], [-0.52, 5.78, 23.81], [-2.63, 3.66, 23.81], [-2.63, 5.78, 23.24], [-0.74, 7.72, 22.82], [1.74, 10.18, 22.82], [-2.6, 5.75, 21.21], [2.61, 8.91, 21.32], [0.53, 6.84, 21.32], [0.44, 9.01, 20.55], [-3.78, 4.39, 20.32], [-1.24, 6.93, 20.32]], "largest_force_eV_per_A": 0.059}, "notes_on_the_results": {"warnings": ["Alone, the slab of TaN has rearranged, moving an atom of Ta by 1.5 Å. Its bare levels are that slab's, and the work is measured against it.", "The joined cell is the search's own, and wasn't started again from the lower bare film, so it may not be the lowest. A lower one would have a higher work, and could have another line-up and dipole.", "The comparison with measurements had each search's own bare slabs and joined cell, so it doesn't test a work that is found this way."], "why_null": "Values of work_of_separation_J_per_m2 that aren't known to be sound are left out."}, "run_times": ["structure search with the learned potential PET-MAD and D3 (186 atoms): 293 s on 16 vCPUs (AMD EPYC).", "r²SCAN+rVV10 relaxation of a slab in our DFT code, 3 runs (90 to 186 atoms): 47 to 1,034 s each on 16 vCPUs (AMD EPYC).", "r²SCAN+rVV10 single point of a slab in our DFT code, 3 runs (90 to 186 atoms): 28 to 341 s each on 16 vCPUs (AMD EPYC).", "r²SCAN+rVV10 relaxation of the film that starts from the table's slab in our DFT code (90 atoms): 50 s on 16 vCPUs (Intel Xeon).", "r²SCAN+rVV10 single point of the film that starts from the table's slab in our DFT code (90 atoms): 142 s on 16 vCPUs (Intel Xeon)."]}